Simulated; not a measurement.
{"series": "Core levels of the products of the adsorption of the compounds MCl4 on bare Ru(0001)", "what_changes": "the central atom M", "about": "These values are gathered from the members' own records, and the series may have further members that aren't given here. A pair of members is compared in the methods that have both. The methods disagree on it if two put it in opposite orders, each by more than any stated margin, and it's otherwise too close to tell if one is within that margin. Signs are counted likewise. A percentage is null where the mean size is within the margin. Agreement between methods doesn't show that they're right.", "quantities": [{"quantity": "shift of the named atom's line from the free molecule's, in eV", "methods_and_checks": ["Plane-wave PAW DFT in VASP 6.6.1, as the difference of total energies with and without a core hole, corrected on a surface for the hole's periodic images. Each functional takes the same structure, which r²SCAN+rVV10 in our DFT code relaxed, mostly from a learned potential's proposal. Each element's binding energies are tied to one measured line, so the functionals' agreement on their size shows little, and it's their changes between members that test them. The runs have a frozen core, and on our test molecules r²SCAN's 2p shifts of Al, Si, P and S were on average 6 to 7% larger than all-electron PySCF's, by up to 0.6 eV, and some metals' were off by as large a share or more. A small shift whose initial- and final-state parts nearly cancel can be off by a larger one. A member with unlike atoms of an element gives the sort that its note names. Unless the quantity names an element, that atom can be of another element from one member to the next, as the one that binds comes first. Outside metals each face has its own zero, its vacuum level, so a change of binding energy between faces includes that of their potentials, and spectra wouldn't show it as it stands. Members can differ in their site and coverage, and their own records have the known errors."], "members": [{"member": "SiCl4", "note": "2p3/2 of Si in Cl3Si, bonded to 3 Cl, and to 2 Ru of the surface; counted from free SiCl4's Si bonded to 4 Cl; its sort is unchecked against measurements", "r²SCAN": -3.77, "RPBE": -3.73, "PBEsol": -3.47}, {"member": "GeCl4", "note": "3d5/2 of Ge in ClGe, bonded to Cl, and to 3 Ru of the surface; counted from free GeCl4's Ge bonded to 4 Cl; its sort is unchecked against measurements", "r²SCAN": -5.49, "RPBE": -5.33, "PBEsol": -5.04}, {"member": "SnCl4", "note": "3d5/2 of Sn, bonded to 3 Ru of the surface; counted from free SnCl4's Sn bonded to 4 Cl; its sort is unchecked against measurements", "r²SCAN": -5.45, "RPBE": -5.28, "PBEsol": -5.01}], "agreement": {"margin": 0.1, "all methods": {"on_each_member's_sign": {"agree": 3, "disagree": 0}, "on_each_pair's_order": {"agree": 2, "disagree": 0, "too_close_to_tell": 1}}, "RPBE against r²SCAN": {"on_each_member's_sign": {"agree": 3, "disagree": 0}, "on_each_pair's_order": {"agree": 2, "disagree": 0, "too_close_to_tell": 1}, "mean_difference": 0.123, "mean_absolute_difference_as_percent_of_the_mean_size": 2.5, "mean_absolute_difference_in_changes_between_members_as_percent_of_their_mean_size": 7.6}, "PBEsol against r²SCAN": {"on_each_member's_sign": {"agree": 3, "disagree": 0}, "on_each_pair's_order": {"agree": 2, "disagree": 0, "too_close_to_tell": 1}, "mean_difference": 0.397, "mean_absolute_difference_as_percent_of_the_mean_size": 8.1, "mean_absolute_difference_in_changes_between_members_as_percent_of_their_mean_size": 8.7}}}, {"quantity": "Cl 2p3/2 binding energy from the Fermi level, in eV", "methods_and_checks": ["Plane-wave PAW DFT in VASP 6.6.1, as the difference of total energies with and without a core hole, corrected on a surface for the hole's periodic images. Each functional takes the same structure, which r²SCAN+rVV10 in our DFT code relaxed, mostly from a learned potential's proposal. Each element's binding energies are tied to one measured line, so the functionals' agreement on their size shows little, and it's their changes between members that test them. The runs have a frozen core, and on our test molecules r²SCAN's 2p shifts of Al, Si, P and S were on average 6 to 7% larger than all-electron PySCF's, by up to 0.6 eV, and some metals' were off by as large a share or more. A small shift whose initial- and final-state parts nearly cancel can be off by a larger one. A member with unlike atoms of an element gives the sort that its note names. Unless the quantity names an element, that atom can be of another element from one member to the next, as the one that binds comes first. Outside metals each face has its own zero, its vacuum level, so a change of binding energy between faces includes that of their potentials, and spectra wouldn't show it as it stands. Members can differ in their site and coverage, and their own records have the known errors."], "members": [{"member": "SiCl4", "note": "2p3/2 of Cl, bonded to 3 Ru of the surface; its sort is unchecked against measurements", "r²SCAN": 198.8, "RPBE": 198.87, "PBEsol": 198.93}, {"member": "GeCl4", "note": "2p3/2 of Cl, bonded to 3 Ru of the surface; its sort is unchecked against measurements", "r²SCAN": 198.78, "RPBE": 198.87, "PBEsol": 198.92}, {"member": "SnCl4", "note": "2p3/2 of Cl, bonded to 3 Ru of the surface; its sort is unchecked against measurements", "r²SCAN": 198.8, "RPBE": 198.87, "PBEsol": 198.94}], "agreement": {"margin": 0.1, "all methods": {"on_each_member's_sign": {"agree": 3, "disagree": 0}, "on_each_pair's_order": {"agree": 0, "disagree": 0, "too_close_to_tell": 3}}, "RPBE against r²SCAN": {"on_each_member's_sign": {"agree": 3, "disagree": 0}, "on_each_pair's_order": {"agree": 0, "disagree": 0, "too_close_to_tell": 3}, "mean_difference": 0.0767, "mean_absolute_difference_as_percent_of_the_mean_size": 0.0, "mean_absolute_difference_in_changes_between_members_as_percent_of_their_mean_size": null}, "PBEsol against r²SCAN": {"on_each_member's_sign": {"agree": 3, "disagree": 0}, "on_each_pair's_order": {"agree": 0, "disagree": 0, "too_close_to_tell": 3}, "mean_difference": 0.137, "mean_absolute_difference_as_percent_of_the_mean_size": 0.1, "mean_absolute_difference_in_changes_between_members_as_percent_of_their_mean_size": null}}}, {"quantity": "shift from the substrate's own line, of a surface atom that the species has changed, in eV", "methods_and_checks": ["Plane-wave PAW DFT in VASP 6.6.1, as the difference of total energies with and without a core hole, corrected on a surface for the hole's periodic images. Each functional takes the same structure, which r²SCAN+rVV10 in our DFT code relaxed, mostly from a learned potential's proposal. Each element's binding energies are tied to one measured line, so the functionals' agreement on their size shows little, and it's their changes between members that test them. The runs have a frozen core, and on our test molecules r²SCAN's 2p shifts of Al, Si, P and S were on average 6 to 7% larger than all-electron PySCF's, by up to 0.6 eV, and some metals' were off by as large a share or more. A small shift whose initial- and final-state parts nearly cancel can be off by a larger one. A member with unlike atoms of an element gives the sort that its note names. Unless the quantity names an element, that atom can be of another element from one member to the next, as the one that binds comes first. Outside metals each face has its own zero, its vacuum level, so a change of binding energy between faces includes that of their potentials, and spectra wouldn't show it as it stands. Members can differ in their site and coverage, and their own records have the known errors."], "members": [{"member": "SiCl4", "note": "3d5/2 of surface Ru bonded to 9 Ru, and to Si of the species; its sort is unchecked against measurements", "r²SCAN": -0.38, "RPBE": -0.37, "PBEsol": -0.38}, {"member": "GeCl4", "note": "3d5/2 of surface Ru bonded to 9 Ru, and to Ge of the species; its sort is unchecked against measurements", "r²SCAN": -0.44, "RPBE": -0.42, "PBEsol": -0.41}, {"member": "SnCl4", "note": "3d5/2 of surface Ru bonded to 9 Ru, and to Cl of the species; its sort is unchecked against measurements", "r²SCAN": -0.25, "RPBE": -0.24, "PBEsol": -0.21}], "agreement": {"margin": 0.1, "all methods": {"on_each_member's_sign": {"agree": 3, "disagree": 0}, "on_each_pair's_order": {"agree": 2, "disagree": 0, "too_close_to_tell": 1}}, "RPBE against r²SCAN": {"on_each_member's_sign": {"agree": 3, "disagree": 0}, "on_each_pair's_order": {"agree": 2, "disagree": 0, "too_close_to_tell": 1}, "mean_difference": 0.0133, "mean_absolute_difference_as_percent_of_the_mean_size": 3.7, "mean_absolute_difference_in_changes_between_members_as_percent_of_their_mean_size": 5.3}, "PBEsol against r²SCAN": {"on_each_member's_sign": {"agree": 3, "disagree": 0}, "on_each_pair's_order": {"agree": 2, "disagree": 0, "too_close_to_tell": 1}, "mean_difference": 0.0233, "mean_absolute_difference_as_percent_of_the_mean_size": 6.5, "mean_absolute_difference_in_changes_between_members_as_percent_of_their_mean_size": 21.1}}}]}